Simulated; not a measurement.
{"formula": "CeO2", "space_group": "Fm-3m", "property": "band gap's change with temperature", "method": {"name": "the non-adiabatic theory of Allen, Heine and Cardona, with r²SCAN's electrons and harmonic phonons from displaced atoms in a supercell, and a learned potential's thermal expansion", "program": "VASP 6.6.1, with our DFT code for the Born charges, the electronic permittivity and the expansion's effect on the gap; UPET 0.3.1 for the learned potentials; phonopy 4.13.0 to test the phonons; and our own scripts for the force constants, the longest polar waves, Fröhlich's estimate and the expansion", "known_error": "In our tests on tetrahedral group IV, III–V and II–VI semiconductors, 12 slopes near 300 K were typically 12% off measurement, mostly too gentle, and 15 zero-point shifts 40% off (most against the values in Miglio et al., arXiv:2011.12765), mostly too large in size, but other crystals may err far more: in LiH the method missed nearly all of the gap's measured fall from 0 to 300 K."}, "notes": ["Each shift, and each change of the cell, is from the static crystal, whose atoms are at rest. A band edge's shift is positive upward in energy. The edges' wave vectors are the ground state's, and a real or warm crystal may order its valleys otherwise. Excitons, spin–orbit coupling and the phonons' anharmonicity are left out.", "The thermal expansion is by the quasi-harmonic approximation to first order, in the learned potential PET-OMat, on a structure that the potential relaxed and DFT didn't. Its strains are put on the cell that is given, and DFT gives their effect on the gap.", "Such potentials' expansions are typically 10 to 20% off measurement, and sometimes far more.", "Of the learned potentials that we use for expansion, no other suits all its elements, to check it by.", "The phonons were calculated in one supercell, of 81 atoms and with one wave vector for its electrons, and interpolated to a mesh of 32×32×32, with a correction for longer polar waves.", "A broadening of the levels by 20 meV leaves the polar phonons' part of the slope unsure by about 20%, and usually too steep.", "r²SCAN puts the empty f bands of Ce too low, so its conduction edge may have more f character than the real one, and shift differently.", "Fröhlich's binding, αħω, is what the field of the polar phonons alone would give a carrier at its band edge, and is only for comparison. Its mass is the square of the mean of √m over directions and over the edge's bands, a polar phonon's energy from the edge.", "A band edge's k is in the reciprocal vectors of the cell that is given.", "The gap at 300 K is the ground state's gap plus the shift, so it has that gap's error.", "The remaining notes are on the crystal's structure and ground state.", "The gap in r²SCAN is typically 20 to 30% too narrow, by our tests."], "structure": {"cell": {"a": 5.438}, "sites": [["Ce", "4a", 0, 0, 0], ["O", "8c", 0.25, 0.25, 0.25]], "relaxed_in": "r²SCAN", "starting_structure": "a measured one from the Crystallography Open Database"}, "values": {"slope_at_300_K_meV_per_K": -0.48, "zero_point_shift_meV": -379, "shift_at_300_K_meV": -447, "change_from_0_to_300_K_meV": -68, "band_gap_at_300_K_in_r²SCAN_eV": 1.75, "by_vibrations_at_a_fixed_lattice": {"slope_at_300_K_meV_per_K": -0.36, "zero_point_shift_meV": -354, "shift_at_300_K_meV": -400}, "by_thermal_expansion": {"slope_at_300_K_meV_per_K": -0.12, "zero_point_shift_meV": -25, "shift_at_300_K_meV": -47}, "valence_edge_at_a_fixed_lattice": {"at": "a point near k = (0.53, 0.53, 0)", "slope_at_300_K_meV_per_K": 0.19, "zero_point_shift_meV": 143, "shift_at_300_K_meV": 170}, "conduction_edge_at_a_fixed_lattice": {"at": "L", "slope_at_300_K_meV_per_K": -0.17, "zero_point_shift_meV": -211, "shift_at_300_K_meV": -230}, "frohlich_coupling": {"hole": 1.9, "electron": 3.6}, "frohlich_binding_meV": {"hole": 126, "electron": 245}, "frohlich_mass_m_e": {"hole": 1.5, "electron": 5.6}, "mean_electronic_permittivity": 6.9, "mean_static_permittivity": 27.9, "mean_polar_phonon_meV": 67, "mean_phonon_meV": 37, "rms_displacement_along_one_axis_pm": {"O": {"0 K": 5.7, "300 K": 7.9}, "Ce": {"0 K": 3.0, "300 K": 5.8}}, "volume_change_in_a_learned_potential_percent": {"0 K": 0.73, "300 K": 1.42}}, "measured": ["Measured: band gap 3.2 eV (bulk).", "Measured: band gap 3.2 eV (fluorite, single crystal, UV-visible absorption).", "Measured: electronic permittivity 5.31 (single crystal, transmissivity and reflectivity).", "Measured: static permittivity 21.2 (293 K, at 0.5 to 1.5 MHz).", "Measured: static permittivity 26 (cubic)."], "ground_state": {"method": "r²SCAN", "program": "our DFT code", "energy_above_hull_meV_per_atom": 0, "band_gap_eV": 2.2, "magnetic_order": "none"}, "notes_on_the_results": {"notes": ["Halving that mesh moves the shifts at 0 and 300 K by 3 and 1 meV, and the slope by 0.02 meV/K.", "In VASP's runs for the vibrations, the gap between the wave vectors of the ground state's edges is 2.16 eV before any shift."]}, "run_times": {"this_property": ["Our DFT code, r²SCAN single point, 5 runs (3 atoms): from 4 s (7×7×7 k-mesh) to 9 s (1,024 k-points) on 4 vCPUs (Intel Xeon), summing to 37 s.", "Our DFT code, r²SCAN DFPT permittivity and Born charges with their ground state (3 atoms, 7×7×7 k-mesh, 8×8×8 k-mesh for the field's response in a reduced basis): 68 s on 4 vCPUs (Intel Xeon).", "The learned potential PET-OMat, relaxation, and quasi-harmonic phonons in supercells (3-atom unit cell): 28 s on 4 vCPUs (AMD EPYC).", "Our DFT code, r²SCAN single point with band energies, 8 runs (3 atoms, 6×6×6 k-mesh): from 1 s (bands at 34 k-points) to 2 s (bands at 30 k-points) on 4 vCPUs (Intel Xeon), summing to 14 s."]}}